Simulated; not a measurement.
{"formula": "CaRh2Zn2", "space_group": "P4/mbm", "property": "orbital make-up of the electronic states", "method": {"name": "r²SCAN, with Löwdin's projections of the states", "program": "our DFT code", "known_error": "In our tests on 61 crystals, our DFT code and VASP agreed within 0.05 eV on a centre and 1 point on a share nine times in ten, but another choice of orbitals often changes a share by 10 to 60% of itself, and typically moves a centre by 0.1 eV, or by 0.3 for an early metal's d and 0.7 for a metal's p."}, "notes": ["Our DFT code projects the states on free atoms' orbitals, made orthogonal by Löwdin's method, and our own script averages over energy, so counts and shares are approximate.", "A shell's centre is the mean energy of the middle 80% of its filled states, over all its element's atoms, and its marks are the means around their 10% and 90% points. Its count includes its share of the bonds, so a formally empty shell has one too.", "In our tests against measurement (in arXiv:1505.05245 and arXiv:2007.11150), r²SCAN put the d states of Zn and Cd 1.6 to 3.2 eV too high.", "Energies are from the Fermi level, and states are counted down to −12 eV, or −17 for Zn 3d. A shell may have gaps between its marks, so its centre is a mean and needn't be a level. Weight in a distant band can pull a mark far out, and the centre too.", "Densities of states are of both spins, and are converged to about 5%, except beside narrow peaks and in dips. Those at the Fermi level are averaged over about 0.1 eV, so beside a steep edge they take in its tail.", "The rest of the states lies in shells that aren't named, such as most elements' outer s, or in no orbital, as between the atoms. Most metals' empty p shells aren't projected on, so their neighbours' counts and shares take in part of that weight.", "The empty d shell of Ca is projected on for the shares, and not for the counts.", "The d shell of Ca is wide enough to take in part of the neighbours' states, so its weight at the Fermi level can be too high."], "values": {"filled_shells": {"Rh 4d": {"electrons_per_atom": 8.9, "centre_eV": -1.74, "lower_mark_eV": -3.7, "upper_mark_eV": -0.6}, "Zn 3d": {"electrons_per_atom": 10.0, "centre_eV": -6.88, "lower_mark_eV": -7.2, "upper_mark_eV": -6.5}}, "states_at_the_fermi_level_per_eV_per_atom": 0.34, "mean_states_per_eV_per_atom_in_ranges_from_the_fermi_level": {"−1.5 to 0 eV": 1.21, "−0.3 to 0 eV": 0.41, "0 to 0.3 eV": 0.32, "0 to 1.5 eV": 0.28}, "shares_at_the_fermi_level_percent": {"Rh 4d": 46, "Ca 3d": 15, "Zn 3d": 1, "the rest": 38}, "states_at_the_fermi_level_per_eV_per_atom_of_its_element": {"Ca 3d": 0.26, "Rh 4d": 0.39, "Zn 3d": 0.009}}, "structure": {"cell": {"a": 7.267, "c": 3.003}, "sites": [["Ca", "2a", 0, 0, 0], ["Rh", "4h", 0.1649, 0.6649, 0.5], ["Zn", "4g", 0.3723, 0.8723, 0]], "relaxed_in": "r²SCAN", "starting_structure": "a calculated one from the Alexandria database"}, "ground_state": {"method": "r²SCAN", "program": "our DFT code", "energy_above_hull_meV_per_atom": 95, "magnetic_order": "none"}, "notes_on_the_results": {"notes": ["Within 1.5 eV of the Fermi level the density of states, per eV and atom and averaged over about 0.1 eV, is highest (1.82) at −1.00 eV. It stays above half of that from −2.68 to −0.43 eV, which reaches beyond those 1.5 eV. Within 1.5 eV of the Fermi level it is lowest (0.21) at +0.90 eV."]}, "run_times": {"this_property": ["Our DFT code, r²SCAN single point with density of states, 2 runs (10 atoms, 300 k-points, 1,782-point k-mesh for the density of states): 15 to 18 s each on 16 vCPUs (AMD EPYC).", "Of these, the runs added for the analysis of the shells (methods run: r²SCAN) used 4.8 vCPU-minutes.", "Of these, the runs added for the analysis of the Fermi level (methods run: r²SCAN) used 4.0 vCPU-minutes.", "A calculation may also rest on runs that weren't added for it."]}}